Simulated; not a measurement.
{"material": "Ruddlesden–Popper Sr₃Ti₂O₇ with 2 La for Sr and 2 Na for Sr in 2 formula units, in the lowest arrangement found, stress-free", "wanted": "its permittivity, soft modes and gap, as a capacitor's dielectric", "series": ["Ruddlesden–Popper Sr₃Ti₂O₇ with 2 La for Sr in 2 formula units, made neutral, in the lowest arrangement found, stress-free: what makes it neutral changes", "Ruddlesden–Popper Sr₃Ti₂O₇ with n times 1 La for Sr and 1 Na for Sr, in the lowest arrangement found, stress-free: the share changes"], "method": "Plane-wave PAW DFT in VASP 6.6.1 (a patched build, r10), at 0 K and without spin, in a neutral periodic cell, Sr₂La₂Na₂Ti₄O₁₄. It has a cutoff of 600 eV, mostly the GW potentials, a correction for Pulay stress, and 16 k-points, moved a quarter of a step off Γ. The learned potential PET-MAD relaxed all 27 distinct arrangements of the added and missing atoms. It then searched for distortions from 201 shaken starts, and PBEsol relaxed its lowest 5 minima and went on from the lowest. The arrangements had two searches, of which the second and longer favoured symmetric ones, and replaced the first only if PBEsol put it 3 meV per formula unit lower. As the cell repeats, its remaining Sr atoms form endless sheets of sites under 4 Å apart. Each functional relaxed the atoms and the lattice itself, and went on downhill wherever a vibration at Γ was unstable, alone or with a strain, whose stiffness was taken from the learned potential. So only distortions with this cell's period were tried. Force constants are by central differences: along all 69 directions in PBEsol, and along the soft and polar ones (22 in r²SCAN+rVV10 and 21 in the LDA) in the others, with PBEsol's between the rest. Optical permittivities and Born charges are by perturbation theory, which VASP doesn't have for meta-GGAs. So each permittivity that is labelled r²SCAN+rVV10 has that functional's structure and forces, but PBEsol's optical part and Born charges on that structure. For fields of 1 MV/cm, the atoms are relaxed at fixed strain under the field's forces on their zero-field Born charges, with the symmetry that the field leaves. Gaps are on a finer mesh through Γ. A hybrid's is for the r²SCAN+rVV10 structure, as PBEsol's gap there plus the hybrid's change from it on a coarse mesh. The dielectric-dependent hybrid is PBE0 with its share of exact exchange set to 1 over PBEsol's mean optical permittivity there. In r²SCAN+rVV10 the force on an atom of Na has a numerical ripple as it crosses the real-space grid. That was measured by sliding the whole crystal rigidly, at one k-point, and taken off the force constants, though some of it remains in the structure and in the values in a field. ", "definitions": "Permittivities are relative and at fixed strain, for one domain with classical ions at 0 K, and have no part from moving walls, hopping defects or carriers. a, b and c are the conventional axes of the ideal Ruddlesden–Popper structure, as this cell deforms them. Where it shears them, values along a, b and c are along the three perpendicular directions that lie nearest to them. A mean is a third of the trace. A numerical range is for every force constant being 0.1 eV/Å² stiffer or softer, and a permittivity is given as over a value where a direction that carries a dipole is too flat to resolve. The permittivity between two fields is the change in electric displacement over the change in field, each applied to the relaxed cell. An axis's soft mode is the lowest transverse vibration that gives at least a tenth of the ions' permittivity along it, or else the one that gives most. Where several give about a tenth, a slight change in the forces can change which that is. A negative frequency is an imaginary one. A polar distortion is one that allows a polarisation which the ions on their ideal sites wouldn't, and may be only a dopant's off-centring. Shifts are from the nearest ideal sites, less the anions' mean shift. Their polarisation has no part from the electrons, and includes that of the atoms that move around a dopant or vacancy, which isn't ferroelectricity. Space groups hold within 0.012 Å, and coordinations are Hoppe's effective ones. A cell's framework is the bonds of the cations on Ti's sites, up to 1.3 times each one's mean length. The cell counts as its phase while it keeps most of the ideal framework's bonds, gains few others, and keeps roughly its shape, so it may be tilted, distorted, or rebuilt around a dopant.", "known_errors": ["Against measurements, where the first method is judged by marks that were set beforehand. In these checks alone, a cell with any polar distortion counts as having a 1/ε of 0, since none of the measured crystals is ferroelectric.", "1/ε of titanates and KTaO₃ at room temperature, in r²SCAN+rVV10, PBEsol and the LDA: 5 values are off by a mean 46%, 61% and 32%, or with signs −43%, −61% and −12% (mark 20%). That misses. Scored again afterwards, with each polar cell's own permittivity: 5 values are off by a mean 36%, 42% and 32%, or with signs −33%, −41% and −12%.", "1/ε of rutile, titanates and BaZrO₃ under 50 K, in r²SCAN+rVV10, PBEsol and the LDA: 6 values are off by a mean 32%, 49% and 31%, or with signs −27%, −49% and −2.7% (mark 20%). That misses.", "1/ε between undoped oxides or their axes, in r²SCAN+rVV10, PBEsol and the LDA: 20 changes are off by 23%, 24% and 26% of their mean size (mark 50%); the sign is right in 20, 20 and 20 of 20 (mark 80%). That passes. Scored again afterwards, with each polar cell's own permittivity: 20 changes are off by 24%, 26% and 26% of their mean size; the sign is right in 20, 19 and 20 of 20.", "1/ε with doping or alloying, in rutile, perovskites and MgO, where Al in rutile has only a sign, in r²SCAN+rVV10, PBEsol and the LDA: 7 changes are off by 132%, 122% and 136% of their mean size (mark 50%); the sign is right in 8, 5 and 7 of 10 (mark 80%). That misses. Scored again afterwards, with each polar cell's own permittivity: 7 changes are off by 62%, 72% and 63% of their mean size; the sign is right in 8, 6 and 7 of 10.", "Whether a crystal, alloy or strained film is ferroelectric when cold, in r²SCAN+rVV10, PBEsol and the LDA: it's right in 17, 15 and 17 of 19 (mark 80%). That passes.", "SrTiO₃'s permittivity between ±1 MV/cm at room temperature, from a fit that is probably extrapolated, and which of two directions in rutile a field lowers more, in r²SCAN+rVV10, PBEsol and the LDA: 1 value is off by 39%, 54% and 17%, or with signs 39%, 54% and 17% (mark 30%); the sign is right in 1, 1 and 1 of 1 (mark 100%). That misses.", "Undoped oxides' soft modes at room temperature, in r²SCAN+rVV10, PBEsol and the LDA: 11 values are off by a mean 17%, 27% and 15%, or with signs −14%, −27% and −9% (mark 15%). That misses.", "Undoped oxides' lattice constants at room temperature, in r²SCAN+rVV10, PBEsol and the LDA: 12 values are off by a mean 0.2%, 0.3% and 1.2%, or with signs −0.2%, −0.3% and −1.2% (mark 0.5%). That passes.", "Undoped oxides' optical permittivity, which for the first method is PBEsol's on its structure, in r²SCAN+rVV10, PBEsol and the LDA: 7 values are off by a mean 15%, 16% and 15%, or with signs 15%, 16% and 15% (mark 10%). That misses.", "Undoped oxides' gaps, mostly optical ones, in HSE06, the dielectric-dependent hybrid, r²SCAN+rVV10, PBEsol and the LDA: 18 values are off by a mean 8%, 6%, 29%, 42% and 40%, or with signs −2.6%, 3.0%, −29%, −42% and −40% (mark 10%); 11 changes are off by 38%, 20%, 38%, 48% and 43% of their mean size (mark 50%); the sign is right in 10, 11, 10, 9 and 10 of 11 (mark 80%). That passes.", "A ferroelectric cell's permittivity is that of one frozen domain. So a dopant or strain that makes it more polar can lower it here, and yet raise it at room temperature, by bringing the Curie point nearer. No such permittivity has a check against measurements.", "A finer k-mesh moved a soft mode's force constant by up to 0.1 eV/Å² in rutile, anatase and SrTiO₃, which is about 3% of a permittivity of 100, and 30% of one of 1,000. Equivalent axes can differ by as much. Four cases were repeated whole on finer meshes, which moved their gaps by under 1%.", "In the first 63 repeats in Quantum ESPRESSO, with other potentials, PBEsol's 1/ε differed by a median 3%. Soft crystals differed more: KTaO₃'s permittivity was about 330 here and 2,500 there, and BaO's 109 and 75.", "A doped cell is one arrangement, and not an average over them. So the arrangement, and the cell's shape, can decide the sign of a change, and of a trend with the share.", "The learned potential slightly favours polar forms. Of the first 135 cells that were searched again from another seed, two ended lower, by 1 and 4 meV per formula unit. "], "doubts": ["Some of these results are doubtful; see the notes after them."], "static_permittivity_along_a_b_c": {"r²SCAN+rVV10": [73.6, 73.6, 17.9], "PBEsol": [88.4, 88.4, 18.1], "LDA": [73.2, 73.2, 17.6]}, "mean_static_permittivity": {"r²SCAN+rVV10": 55.0, "PBEsol": 64.9, "LDA": 54.6}, "principal_static_permittivities": {"r²SCAN+rVV10": [17.9, 70.8, 76.3], "PBEsol": [18.0, 79.7, 97.0], "LDA": [17.6, 68.0, 78.3]}, "optical_permittivity_along_a_b_c": {"PBEsol on the r²SCAN+rVV10 structure": [5.38, 5.38, 4.76], "PBEsol": [5.37, 5.37, 4.76], "LDA": [5.4, 5.4, 4.8]}, "along b (the most polarisable axis in PBEsol)": {"static_permittivity's_numerical_range": {"r²SCAN+rVV10": [68.5, "no upper bound"], "PBEsol": [81.7, "no upper bound"], "LDA": [66.8, "no upper bound"]}, "permittivity_between_fields_of_±1_MV_per_cm": {"r²SCAN+rVV10": 71.0, "PBEsol": 83.4, "LDA": 69.8}, "polarisation_gained_in_each_field_uC_per_cm2": {"r²SCAN+rVV10": [6.43, 5.96], "PBEsol": [7.81, 6.79], "LDA": [6.34, 5.84]}, "energy_stored_in_each_field_J_per_cm3": {"r²SCAN+rVV10": [3.08, 2.92], "PBEsol": [3.85, 3.24], "LDA": [3.13, 2.82]}}, "soft_mode_along_a_b_c_per_cm": {"r²SCAN+rVV10": [109, 109, 159], "PBEsol": [85, 85, 160], "LDA": [202, 202, 158]}, "its_share_of_the_ions'_permittivity": {"r²SCAN+rVV10": [0.15, 0.15, 0.17], "PBEsol": [0.1, 0.1, 0.11], "LDA": [0.1, 0.1, 0.14]}, "the_cell's_lowest_and_highest_optical_vibration_per_cm": {"PBEsol": [36, 809]}, "gap_eV": {"r²SCAN+rVV10": 2.72, "PBEsol": 2.36, "LDA": 2.33, "HSE06": 3.87, "dielectric-dependent hybrid": 4.08}, "dielectric-dependent_hybrid's_share_of_exact_exchange": 0.193, "space_group": {"r²SCAN+rVV10": "Cc, with a polar distortion", "PBEsol": "Cc, with a polar distortion", "LDA": "Cc, with a polar distortion"}, "a_b_c_A": {"r²SCAN+rVV10": [3.831, 3.831, 20.537], "PBEsol": [3.826, 3.826, 20.498], "LDA": [3.79, 3.79, 20.302]}, "angles_deg": {"r²SCAN+rVV10": [90.1, 89.9, 89.9], "PBEsol": [90.1, 89.9, 89.8], "LDA": [90.1, 89.9, 89.8]}, "volume_per_formula_unit_A3": {"r²SCAN+rVV10": 150.71, "PBEsol": 150.05, "LDA": 145.81}, "mean_polar_shift_of_Ti_along_a_b_c_A": {"r²SCAN+rVV10": [0.006, -0.006, -0.098], "PBEsol": [0.007, -0.007, -0.101], "LDA": [0.006, -0.006, -0.099]}, "polarisation_of_the_ions'_shifts_by_formal_charges_uC_per_cm2": {"r²SCAN+rVV10": 10.7, "PBEsol": 11.9, "LDA": 11.9}, "mean_angle_at_the_anions_that_join_octahedra_deg": {"r²SCAN+rVV10": 161.4, "PBEsol": 160.7, "LDA": 160.8}, "what_explains_them_in_r²SCAN+rVV10": {"by_element": {"Na": {"mean_bond_A": 2.65, "shortest_bond_A": 2.469, "coordination": 8.0, "largest_shift_A": 0.12, "mean_PBEsol_born_charge_along_a_b_c_e": [1.09, 1.09, 1.42]}, "La": {"mean_bond_A": 2.631, "shortest_bond_A": 2.453, "coordination": 10.3, "largest_shift_A": 0.12, "mean_PBEsol_born_charge_along_a_b_c_e": [4.31, 4.31, 3.31]}, "Sr": {"mean_bond_A": 2.611, "shortest_bond_A": 2.392, "coordination": 7.5, "largest_shift_A": 0.14, "mean_PBEsol_born_charge_along_a_b_c_e": [2.37, 2.37, 3.22]}, "Ti": {"mean_bond_A": 1.93, "shortest_bond_A": 1.772, "coordination": 5.6, "largest_shift_A": 0.25, "mean_PBEsol_born_charge_along_a_b_c_e": [6.35, 6.35, 4.8]}, "O": {"largest_shift_A": 0.35, "mean_PBEsol_born_charge_along_a_b_c_e": [-2.92, -2.92, -2.51]}}, "framework's_bonds": {"ideal": 24, "lost": 0, "new": 0}, "valence_edge": {"over_the_mean_potential_at_the_oxygen_cores_eV": 121.92, "elements'_shares": {"O": 0.96}}, "conduction_edge": {"over_the_mean_potential_at_the_oxygen_cores_eV": 124.64, "elements'_shares": {"Ti": 0.95}}}, "changes": {"from": "Ruddlesden–Popper Sr₃Ti₂O₇, stress-free", "1000 over the mean static permittivity": {"r²SCAN+rVV10": 8.3, "PBEsol": 8.2, "LDA": 7.1, "methods_agree_on_the_sign": "yes"}, "the permittivity between fields of ±1 MV/cm along the most polarisable axis": {"r²SCAN+rVV10": -42.0, "PBEsol": -52.6, "LDA": -36.2, "methods_agree_on_the_sign": "yes"}, "the gap, in eV": {"r²SCAN+rVV10": 0.37, "PBEsol": 0.44, "LDA": 0.42, "HSE06": 0.4, "dielectric-dependent hybrid": 0.47, "methods_agree_on_the_sign": "yes"}}, "r²SCAN+rVV10_structure": {"cell_A": [[3.835, 3.835, 0.0], [3.827, -3.827, 0.005], [-1.924, -1.912, -10.269]], "fractional_positions": {"Na": "0.1789 0.5000 0.3756; 0.6967 0.0000 0.3756", "La": "0.0092 0.4995 0.0094; 0.5001 0.9995 0.0094", "Sr": "0.3094 0.0064 0.6176; 0.8081 0.5064 0.6176", "Ti": "0.4001 0.5022 0.8010; 0.1057 0.9990 0.2132; 0.9009 0.0022 0.8010; 0.6075 0.4990 0.2132", "O": "0.1092 0.2928 0.8039; 0.1946 0.7928 0.8039; 0.3231 0.4987 0.6157; 0.3695 0.2239 0.1916; 0.6178 0.2080 0.8196; 0.1637 0.0025 0.3851; 0.7926 0.9987 0.6157; 0.0249 0.0002 0.9952; 0.3221 0.7239 0.1916; 0.7017 0.7080 0.8196; 0.8169 0.7669 0.1722; 0.8554 0.2669 0.1722; 0.7214 0.5025 0.3851; 0.4703 0.5002 0.9952"}}, "notes_on_the_results": {"doubts": ["In r²SCAN+rVV10, PBEsol and the LDA a vibration that carries a dipole is so soft that the static permittivity along b (the most polarisable axis in PBEsol) is uncertain by more than 20%.", "In r²SCAN+rVV10, PBEsol and the LDA the cell is polar, so its permittivity may be a frozen ferroelectric's, and far from that at room temperature."]}, "run_times": ["a search with the learned potential PET-MAD (24 atoms): 120 s on 16 vCPUs (Intel Xeon).", "a search with the learned potential PET-MAD (24 atoms): 250 s on 32 vCPUs (AMD EPYC).", "PBEsol relaxation in VASP, 6 runs (24 atoms): 334 to 550 s each on 16 vCPUs (AMD EPYC, Intel Xeon).", "PBEsol forces on displaced atoms in VASP, 7 runs (24 atoms): 807 to 1,408 s each on 16 vCPUs (AMD EPYC, Intel Xeon).", "r²SCAN+rVV10 relaxation in VASP, 2 runs (24 atoms): 1,241 to 1,766 s each on 16 vCPUs (AMD EPYC, Intel Xeon).", "PBEsol permittivity and Born charges by perturbation theory in VASP, 2 runs (24 atoms): 1,115 to 1,722 s each on 16 vCPUs (AMD EPYC).", "r²SCAN+rVV10 forces on displaced atoms in VASP, 9 runs (24 atoms): 764 to 1,296 s each on 16 vCPUs (AMD EPYC, Intel Xeon).", "r²SCAN+rVV10 forces on a crystal that slides across the grid in VASP, 2 runs (24 atoms): 1,052 to 1,210 s each on 16 vCPUs (AMD EPYC).", "r²SCAN+rVV10 relaxation under constant forces in VASP, 4 runs (24 atoms): 1,063 to 1,630 s each on 16 vCPUs (AMD EPYC).", "r²SCAN+rVV10 levels on a fine mesh in VASP (24 atoms): 226 s on 16 vCPUs (AMD EPYC).", "PBEsol relaxation under constant forces in VASP, 2 runs (24 atoms): 392 to 529 s each on 16 vCPUs (AMD EPYC).", "PBEsol levels on a fine mesh in VASP, 2 runs (24 atoms): 133 to 188 s each on 16 vCPUs (AMD EPYC, Intel Xeon).", "LDA relaxation in VASP (24 atoms): 317 s on 16 vCPUs (Intel Xeon).", "LDA forces on displaced atoms in VASP, 4 runs (24 atoms): 255 to 996 s each on 16 vCPUs (AMD EPYC, Intel Xeon).", "LDA permittivity and Born charges by perturbation theory in VASP (24 atoms): 997 s on 16 vCPUs (AMD EPYC).", "LDA relaxation under constant forces in VASP, 2 runs (24 atoms): 452 to 488 s each on 16 vCPUs (AMD EPYC).", "LDA levels on a fine mesh in VASP (24 atoms): 141 s on 16 vCPUs (AMD EPYC).", "HSE06 single point in VASP (24 atoms): 523 s on 32 vCPUs (AMD EPYC).", "dielectric-dependent hybrid single point in VASP (24 atoms): 795 s on 32 vCPUs (AMD EPYC)."]}